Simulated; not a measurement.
{"formula": "Ca2Mg2GeSi", "space_group": "P4mm", "property": "point defect", "of": {"defect": "Li on Mg's site"}, "method": {"name": "DD-RSH-CAM supercell at one k-point, with the atoms held where r²SCAN left them after a search in PBEsol, and corrected for its size", "program": "VASP 6.6.1, with our DFT code for the band gap and the permittivities, and pydefect 0.10.1 for the correction", "known_error": "Four deep acceptors' levels were 0.4 to 1.2 eV deeper than measured."}, "notes": ["Only the nearest neighbours are listed, so longer bonds may be left out.", "A shallow level's depth isn't the hybrid's own, since the model takes its mass and permittivity from the study in r²SCAN."], "caution": "Some of these results are doubtful; see the notes after them.", "values": {"host_band_gap_eV": 0.39, "stable_charges": [0, -1], "transition_levels": [{"charges": "0/-1", "above_valence_band_eV": 0.01, "below_conduction_band_eV": 0.38, "kind": "shallow acceptor"}]}, "structure": {"cell": {"a": 4.391, "c": 7.295}, "sites": [["Ca", "1a", 0, 0, 0], ["Ca", "1b", 0.5, 0.5, 0.3086], ["Mg", "2c", 0.5, 0, 0.6554], ["Ge", "1a", 0, 0, 0.4214], ["Si", "1b", 0.5, 0.5, 0.8853]], "relaxed_in": "r²SCAN", "starting_structure": "a calculated one from the Open Quantum Materials Database"}, "ground_state": {"method": "r²SCAN", "program": "our DFT code", "energy_above_hull_meV_per_atom": 24, "magnetic_order": "none"}, "notes_on_the_results": {"notes": ["Those differ slightly, which adds to the error of any difference between the runs, and can by itself fail a check.", "Charges from +1 to −1 were calculated, in a supercell of 48 atoms whose images lie 11.4 Å apart. There, at one mean-value k-point, away from Γ, VASP relaxed seven defect structures with PBEsol, and then, with r²SCAN, the best at each charge that the defect held. A relaxation stops, often at its first step in the second functional, once it is predicted to gain under 4 meV more in the first or 8 meV in the second, and that gain is counted. One that runs out of steps may have up to 50 meV left. The size correction (after Kumagai and Oba) uses a static permittivity of 23 to 27 by axis, from our DFT code's perturbation theory with r²SCAN. That functional gives this crystal a direct gap of only 0.32 eV, so the permittivity is a rough one, from a coarse k-mesh that avoids the points of high symmetry.", "VASP then ran DD-RSH-CAM on two of the defect's structures and on the perfect cell, with the atoms held. Those are the states that were stable in r²SCAN or might become so, and the hybrid hasn't tested any other charge. The valence-band top is the perfect cell's highest level, moved by r²SCAN's step from its k-point to the true top, and the gap of 0.4 eV is DD-RSH-CAM's by our DFT code. DD-RSH-CAM's share of exact exchange falls from 100% at short range to 6% at long range, which is the inverse of the crystal's electronic permittivity, and is half way between at 0.4 Å.", "As the Fermi level rises through the gap, the defect's charge goes from 0 to −1. (0/−1) is shallow: no deeper state of its hole was found, and a hydrogen-like model with a calculated band mass of 0.52 free-electron masses binds it by roughly 0.011 eV. No positive state was found to be stable in the gap.", "Counting from the valence-band top, the study from r²SCAN's energies, in HSE06's gap of 0.5 eV, has (0/−1) shallow, about 0.011 eV from the valence-band top by a hydrogen-like model.", "At a charge of −1, it has 2 Si at 2.76 to 2.79 Å, 2 Ge at 2.80 Å, 4 Mg at 3.05 to 3.08 Å and 4 Ca at 3.27 to 3.31 Å, where Mg had 2 Si at 2.76 Å, 2 Ge at 2.78 Å, 4 Mg at 3.10 Å and 4 Ca at 3.34 Å.", "In DD-RSH-CAM some of the charge is in a band at a charge of 0, so that state is left out.", "These further numbers aren't settled. A state at a charge of 0 isn't counted, since some of the charge is in a band. If it is counted, then by DD-RSH-CAM's own states, at 0 and −1, (0/−1) lies 0.35 eV inside the valence band. The energy of so spread a hole depends on the cell. At its one k-point, the perfect crystal's highest filled level lies 0.60 eV below the valence-band top, and the hole gains up to 0.12 eV by exchange with itself.", "The remaining notes are on the crystal's structure and ground state.", "In r²SCAN, a gap as narrow as this crystal's is often half the real one, or less."]}, "run_times": {"this_property": ["Our DFT code, r²SCAN DFPT permittivity and Born charges with their ground state (6 atoms, 294 k-points, further k-points of its own for the field's response): 96 s on 16 vCPUs (Intel Xeon).", "Our DFT code, RPA@r²SCAN dielectric matrix at one q-point with its ground state (6 atoms, 4 k-points, 1,262 empty bands, 150 eV screening cutoff): 27 s on 16 vCPUs (Intel Xeon).", "Our DFT code, DD-RSH-CAM single point (6 atoms, 108 k-points): 36 s on 16 vCPUs (Intel Xeon).", "Our DFT code, DD-RSH-CAM's screened stand-in single point with band energies, 6 runs (6 atoms, 108 k-points): from 57 s (bands at 3 k-points) to 2.0 min (bands at 4 k-points) on 16 vCPUs (Intel Xeon), summing to 7.7 min.", "Our DFT code, r²SCAN single point (6 atoms, 64 k-points): 7 s on 4 vCPUs (Intel Xeon).", "Our DFT code, HSE06 single point with band energies, 6 runs (6 atoms, 108 k-points): from 31 s (bands at 4 k-points) to 97 s (bands at 6 k-points) on 16 vCPUs, summing to 6.1 min.", "Our DFT code, r²SCAN single point with band energies (6 atoms, 128 k-points, bands at 4 k-points): 9 s on 4 vCPUs (Intel Xeon).", "Our DFT code, r²SCAN DFPT permittivity and Born charges with their ground state (6 atoms, 75 k-points): 3.2 min on 4 vCPUs (Intel Xeon).", "Our DFT code, r²SCAN DFPT Γ-point phonons with their ground state (6 atoms, 75 k-points): 10 min on 4 vCPUs (Intel Xeon).", "pydefect, finite-size charge corrections, 7 runs: 2 s each on 4 vCPUs (AMD EPYC), summing to 14 s.", "Its runs, timed or not, include those on the perfect crystal, and the semilocal search for the defect's structures."]}}